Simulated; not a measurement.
{"formula": "NaDyS2", "space_group": "R-3m", "property": "band gap", "method": {"name": "HSE06, without phonons or spin–orbit coupling", "program": "our DFT code", "known_error": "In our tests on six semiconductors with 4f electrons in the core, HSE06's gap was narrower than the measured one, mostly an edge of absorption, by 0.35 eV on average and by up to 0.6."}, "notes": ["Real 4f levels can lie within the gap, and absorb light below it.", "Coordinates of k are in the reciprocal axes of the conventional cell.", "The remaining notes are on the crystal's structure and ground state.", "Dy is calculated as trivalent, with its 4f electrons held in the core, so their moment and levels are left out. Its PAW file is pslibrary's, regenerated with an added f projector that was set by agreement with VASP."], "caution": "The crystal's structure or ground state is in some doubt; see the notes after the results.", "structure": {"cell": {"a": 3.969, "c": 19.847}, "sites": [["Na", "3a", 0, 0, 0], ["Dy", "3b", 0, 0, 0.5], ["S", "6c", 0, 0, 0.2427]], "relaxed_in": "r²SCAN", "starting_structure": "a calculated one from the Materials Project"}, "values": {"band_gap_eV": 3.2, "gap_type": "indirect", "valence_top_at": "Γ", "conduction_bottom_at": "zone-boundary point k = (0, 0.5, 1)", "least_direct_gap_eV": 4.09, "least_direct_gap_at": "zone-boundary point k = (0, 0.5, 1)"}, "ground_state": {"method": "r²SCAN", "program": "our DFT code", "energy_above_hull_meV_per_atom": 0, "band_gap_eV": 2.66, "magnetic_order_without_4f_moments": "none"}, "notes_on_the_results": {"notes": ["The remaining notes are on the crystal's structure and ground state.", "Learned potentials relaxed some other structures of this formula and put them higher, and DFT didn't calculate them, so one may still be lower."]}, "run_times": {"this_property": ["Our DFT code, HSE06 single point with band energies (4 atoms, 108 k-points, bands at 2 k-points): 18 s on 16 vCPUs (AMD EPYC)."]}}